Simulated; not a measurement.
{"formula": "KCrTeO6", "space_group": "P312", "property": "band gap", "method": {"name": "HSE06, without phonons or spin–orbit coupling, but for the values that name the coupling", "program": "dft", "known_error": "In our tests on 44 magnetic insulators of 3d metals, HSE06 missed the measured gap, mostly an edge of absorption, by 0.7 eV on average, and was usually too wide."}, "notes": ["Whether the gap is direct is judged in the zone of the magnetic cell, which is twice as large as the crystal's primitive cell and folds its bands.", "Excitations within a partly filled d shell can absorb light far below this gap.", "That is with the moments along c, and is only an estimate, since a magnet's band edges may be other states in the two methods.", "The remaining notes are on the crystal's structure and ground state.", "r²SCAN can choose the wrong magnetic order, or give one to a crystal that really has none."], "structure": {"cell": {"a": 5.095, "c": 5.933}, "sites": [["K", "1a", 0, 0, 0], ["Cr", "1d", "1/3", "2/3", 0.5], ["Te", "1f", "2/3", "1/3", 0.5], ["O", "6l", 0.0099, 0.4052, 0.6831]], "relaxed_in": "r²SCAN", "starting_structure": "a calculated one from the Alexandria database"}, "values": {"band_gap_eV": 2.55, "gap_type": "indirect", "least_direct_gap_eV": 2.61, "band_gap_with_spin_orbit_eV": 2.54}, "ground_state": {"method": "r²SCAN", "program": "dft", "energy_above_hull_meV_per_atom": 89, "band_gap_eV": 0.87, "band_gap_with_spin_orbit_eV": 0.86, "magnetic_order": "antiferromagnetic"}, "notes_on_the_results": {"notes": ["The gap with spin–orbit coupling is HSE06's, less the 0.01 eV that the coupling takes from the gap in r²SCAN on this structure."]}, "run_times": {"this_property": ["HSE06 single point with band energies (18 atoms, 32 k-points, bands at 1 k-point, spin-polarised): 36 s on 16 vCPUs (AMD EPYC)."]}}